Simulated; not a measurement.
{"formula": "Tl3AgU2Te6", "space_group": "C2/m", "property": "Bader charges", "method": {"name": "r²SCAN+rVV10, with Bader's analysis of the density", "program": "our DFT code", "known_error": "In our tests on over 100 crystals, our DFT code's and VASP's mean charges of an element differed by 0.01 e in the median, and by about 0.3 e at most, in perchlorates, where our DFT code's match a calculation with all the electrons."}, "notes": ["A Bader charge is not an oxidation state: in a salt it's usually smaller, and in an alloy it also counts how the atoms share the space.", "Our own script averages the atoms' charges, and gives any maximum of the density on a bond between two like atoms of a non-metal or metalloid to those atoms.", "Electrons between the atoms, as in an electride, count as an atom's unless the density has a maximum there.", "The values leave out spin–orbit coupling.", "The remaining notes are on the crystal's structure and ground state.", "A partly filled 5f shell has several states in r²SCAN, and a calculation can end in one that is up to 0.1 eV per atom above the lowest, with another gap and another ranking of the magnetic orders. In our tests, r²SCAN's volumes for metals with moments on uranium ran from 4% too small to 7% too large.", "DFT can miss strong correlation in the 5f bands of uranium, so the real states at the Fermi level may be quite different.", "r²SCAN+rVV10 can give a metal moments that are too large, or that the real one lacks, and can choose the wrong order."], "caution": "The crystal's structure or ground state is in some doubt; see the notes after the results.", "structure": {"cell": {"a": 7.556, "b": 13.12, "c": 8.513, "beta": 106.96}, "sites": [["Tl", "2a", 0, 0, 0], ["Tl", "4g", 0, 0.3351, 0], ["Ag", "2d", 0, 0.5, 0.5], ["U", "4h", 0, 0.1665, 0.5], ["Te", "4i", 0.2344, 0, 0.7111], ["Te", "8j", 0.2421, 0.3293, 0.7186]], "relaxed_in": "r²SCAN+rVV10", "starting_structure": "a calculated one from the Alexandria database"}, "values": {"mean_charges_e": {"Tl": 0.47, "Ag": 0.3, "U": 1.72, "Te": -0.86}, "mean_basin_volumes_Å3": {"Tl": 31.8, "Ag": 22.2, "U": 22.9, "Te": 40.0}}, "ground_state": {"method": "r²SCAN+rVV10", "program": "our DFT code", "energy_above_hull_meV_per_atom": 46, "magnetic_order": "ferromagnetic", "kind_of_order_is_decided_in_this_method": false}, "notes_on_the_results": {"notes": ["The remaining notes are on the crystal's structure and ground state.", "The ground state's moments on uranium are the spins alone, without the orbital moments that spin–orbit coupling brings. The real moments on uranium, and their order, may be quite different, and in many such metals they vanish.", "The magnetic order is undecided, since the states that were compared may fill their orbitals differently.", "The gap depends on the magnetic order: on the k-points of the final runs in r²SCAN+rVV10, an order with opposed spins at +4.9 meV per U has a gap of about 0.3 eV, where the given order has none.", "The ground state's bands, in r²SCAN+rVV10, touch or overlap only slightly, and that functional can close a real gap."]}, "run_times": {"this_property": ["Our DFT code, r²SCAN+rVV10 single point with Bader charges (12 atoms, 240 k-points, spin-polarised): 4.1 min on 16 vCPUs (Intel Xeon)."]}}